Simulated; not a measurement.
{"layers_of": "F", "formula": "F", "series": "Only the coverage changes.", "face": "Al₃Ti(110)", "about": "Part of a network of reactions for the thermal atomic layer deposition of Al3Ti on itself. The slab was cut from the crystal at rev-vdW-DF2's lattice (a = 3.833, c = 8.610 Å), and is 8.1 Å thick, with its lowest 57% of atoms held and Al outermost. In rev-vdW-DF2 it had the lowest surface energy of 23 endings of 9 low-index faces that aren't polar, each in its smallest cell, at chemical potentials midway between those of the film's equilibria with its two neighbouring solids. In rev-vdW-DF2's tests of this slab with Cl, CO and an adatom, a finer k-mesh than the energies' moved an energy of adsorption by up to 0.03 eV (1.9%), a wider cell (where the site was the same) by 0.007 eV (0.5%), and more held layers by 0.07 eV (4.5%), where the percentages are of those energies' mean size.", "method": "Plane-wave PAW DFT in our DFT code. rev-vdW-DF2 made the structures and vibrations, from starts that learned potentials proposed, and r²SCAN+rVV10, optB88-vdW and RPBE are single points on those structures. optB88-vdW is close kin to rev-vdW-DF2, so their agreement shows little. RPBE has no dispersion, so it binds large fragments too weakly, to the slab and to each other. A star marks what is adsorbed. Energies are electronic, with no zero-point energy unless they say so. PET-MAD ran with D3 dispersion. The slab is Al66Ti18, with its lowest 48 atoms held, in a cell of 1.40 nm² by 22.5 Å, with a dipole correction. Its k-mesh is 2×2 shifted for structures and 3×3 shifted for energies, which are extrapolated from a Gaussian smearing of 0.2 eV. Each energy had a search for lower electronic states. rev-vdW-DF2's also tested for a magnet, and the other methods have spin only where it found one. Each layer is the lowest that was found with every copy whole and touching the slab, and with no atom of the slab over about 1.8 Å from its site. It has to repeat with the cell, so an order that doesn't fit is missed. Copies may not come within bonding distance, of about 1.25 single bonds, except by metal, Si or B atoms, or as bare P. Nothing here tests a layer against breaking up, or against a compound of the film.", "known_errors": ["Against 9 binding energies of H, O and small molecules on Ru, Rh and Ir, derived from measurements, the mean absolute error was 0.33 eV (29% of the mean size) in rev-vdW-DF2, 0.49 (43%) in r²SCAN+rVV10, 0.33 (29%) in optB88-vdW and 0.29 (25%) in RPBE. In rev-vdW-DF2, all of them were too strong. RPBE's error is mostly that of NH₃ and two alkanes, which it binds too weakly or not at all. In rev-vdW-DF2, 7 differences between them of over 0.2 eV (0.61 on average) were 25% off, and 100% had the right sign. So rev-vdW-DF2 missed our pass mark (0.2 eV and 25%, with differences under 50% off and 85% right in sign). Trends between faces are barely tested. No measured case had a halogen, a precursor or a large ligand, or was on Mo or a compound.", "Against the 7 densest layers seen in vacuum on Ru and Rh, the mean absolute error was 0.10 of a layer (17% of the mean size) in rev-vdW-DF2, 0.14 (23%) in r²SCAN+rVV10, 0.10 (17%) in optB88-vdW and 0.08 (14%) in RPBE. Ours end where one more molecule binds by under 30 kT, partly at assumed temperatures, and Cl's and Br's were 56% and 31% too dense in rev-vdW-DF2, though slow sticking may limit the measured ones. Against 2 measured falls of binding with coverage on Ru, the mean absolute error was 0.18 eV (41% of the mean size) in rev-vdW-DF2, 0.15 (34%) in r²SCAN+rVV10, 0.18 (40%) in optB88-vdW and 0.07 (16%) in RPBE. So rev-vdW-DF2 met our pass mark (20% in the layers, and 0.2 eV and 50% in the falls). No measured case was of a large ligand, or on Mo or a compound.", "For 42 random fragments and faces, a search twice as long from another seed differed by 0.010 eV a copy on average over 216 counts (4% of their mean change with coverage), and 0.24 at worst, where no atom of the slab had moved by over 0.8 Å. Where one had, it was 0.037 eV a copy on average over 69 counts (11% of their mean change with coverage), and 0.23 at worst.", "In 54 random cases with no spin in the narrower cells, VASP's r²SCAN+rVV10 gave the changes in a copy's mean energy with coverage within 0.011 eV of this program's on average (2.4% of their mean size), and 0.05 eV at worst."], "search": "At each count the learned potential PET-MAD began 64 to 112 relaxations, of ordered and random arrangements and of changes to the lowest. Another learned potential also ranked the lowest, with short anneals. DFT relaxed up to 4 of each count, and a lower one may exist.", "reaction": "½ F2(g) → F*", "how_to_read": "A further copy's energy is the mean for those added since the row before. Structures have z from the clean slab's highest atom. Only the last listed copy vibrates, with everything else still, and it needn't be a typical one.", "clean_face_in_rev-vdW-DF2": {"sides_Å": [[10.84, 0.0], [-2.71, 12.91]], "repeats_of_its_smallest_cell": 6, "work_function_eV": 4.3, "highest_atoms_Å": "Ti 2.71 0.00 -1.28; Ti 8.13 0.00 -1.28; Ti 5.42 4.30 -1.28; Ti 0.00 4.30 -1.28; Ti 2.71 8.61 -1.28; Ti 8.13 8.61 -1.28; Al 5.42 0.00 -1.10; Al 0.00 0.00 -1.10; Al 8.13 4.30 -1.10; Al 2.71 4.30 -1.10; Al 5.42 8.61 -1.10; Al 0.00 8.61 -1.10; Al 4.06 2.15 0.00; Al 9.49 2.15 0.00; Al 6.78 6.46 0.00; Al 1.36 6.46 0.00; Al 4.07 10.76 0.00; Al -1.36 10.76 0.00; Al 6.78 2.15 0.00; Al 1.35 2.15 0.00; Al -1.36 6.46 0.00; Al 4.07 6.46 0.00; Al 6.78 10.76 0.00; Al 1.36 10.76 0.00"}, "layers": [{"copies": 1, "per_nm²": 0.7, "each_further_copy_eV": {"rev-vdW-DF2": -4.21, "r²SCAN+rVV10": -4.39, "optB88-vdW": -4.29, "RPBE": -3.94, "range": "0.45 eV, 11% of their mean size (0.18 eV without RPBE)", "signs": "agree"}, "in_rev-vdW-DF2": {"copies_by_their_bonds": {"F to 2 Al": 1}, "bonds_to_the_slab_Å": {"F–Al": "1.90"}, "mean_bader_charge_e": -0.99, "work_function_eV": 4.34, "largest_move_of_a_slab_atom_Å": 0.1, "the_last_copy's_wavenumbers_cm-1": "120 233 349", "structure_Å": "F 2.71 6.38 1.31"}}, {"copies": 3, "per_nm²": 2.1, "each_further_copy_eV": {"rev-vdW-DF2": -4.31, "r²SCAN+rVV10": -4.52, "optB88-vdW": -4.39, "RPBE": -4.02, "range": "0.50 eV, 12% of their mean size (0.21 eV without RPBE)", "signs": "agree"}, "mean_of_all_copies_eV": {"rev-vdW-DF2": -4.28, "r²SCAN+rVV10": -4.48, "optB88-vdW": -4.35, "RPBE": -3.99}, "in_rev-vdW-DF2": {"copies_by_their_bonds": {"F to 2 Al": 3}, "bonds_to_the_slab_Å": {"F–Al": "1.87 to 1.89"}, "to_the_nearest_other_copy_Å": "2.78", "mean_bader_charge_e": -0.98, "work_function_eV": 4.47, "largest_move_of_a_slab_atom_Å": 0.11, "the_last_copy's_wavenumbers_cm-1": "116 308 376", "structure_Å": "F 2.66 6.34 1.35; F 8.19 6.33 1.36; F 5.43 6.57 1.36"}}, {"copies": 6, "per_nm²": 4.3, "each_further_copy_eV": {"rev-vdW-DF2": -4.29, "r²SCAN+rVV10": -4.5, "optB88-vdW": -4.37, "RPBE": -4.01, "range": "0.49 eV, 11% of their mean size (0.21 eV without RPBE)", "signs": "agree"}, "mean_of_all_copies_eV": {"rev-vdW-DF2": -4.29, "r²SCAN+rVV10": -4.49, "optB88-vdW": -4.36, "RPBE": -4.0}, "in_rev-vdW-DF2": {"copies_by_their_bonds": {"F to 2 Al": 6}, "bonds_to_the_slab_Å": {"F–Al": "1.87 to 1.89"}, "to_the_nearest_other_copy_Å": "2.77 to 2.78", "mean_bader_charge_e": -0.98, "work_function_eV": 4.62, "largest_move_of_a_slab_atom_Å": 0.11, "the_last_copy's_wavenumbers_cm-1": "120 280 371", "structure_Å": "F 8.08 6.33 1.35; F 2.77 6.33 1.35; F 2.77 2.28 1.35; F 0.00 6.55 1.35; F 0.00 2.06 1.35; F 8.08 2.28 1.35"}}, {"copies": 9, "per_nm²": 6.4, "mean_of_all_copies_eV": {"rev-vdW-DF2": -4.36, "r²SCAN+rVV10": -4.56, "optB88-vdW": -4.44, "RPBE": -4.04}, "in_rev-vdW-DF2": {"copies_by_their_bonds": {"F to 2 Al": 8, "F to 1 Al and 1 Ti": 1}, "bonds_to_the_slab_Å": {"F–Al": "1.82 to 1.96", "F–Ti": "2.02"}, "to_the_nearest_other_copy_Å": "2.49 to 2.76", "mean_bader_charge_e": -0.95, "work_function_eV": 4.56, "largest_move_of_a_slab_atom_Å": 1.59, "the_last_copy_is_bonded": "F to 2 Al", "the_last_copy's_wavenumbers_cm-1": "120 310 390", "structure_Å": "F 8.14 6.30 1.41; F 5.36 10.62 1.51; F 10.87 10.81 1.64; F 8.14 10.79 1.23; F 3.05 9.71 0.45; F 2.72 6.48 1.28; F 5.42 6.66 1.39; F 2.62 11.81 1.71; F 10.85 6.64 1.39"}}, {"copies": 12, "per_nm²": 8.6, "mean_of_all_copies_eV": {"rev-vdW-DF2": -4.37, "r²SCAN+rVV10": -4.57, "optB88-vdW": -4.46, "RPBE": -4.05}, "in_rev-vdW-DF2": {"copies_by_their_bonds": {"F to 2 Al": 10, "F to 1 Al and 1 Ti": 2}, "bonds_to_the_slab_Å": {"F–Al": "1.81 to 2.02", "F–Ti": "2.03"}, "to_the_nearest_other_copy_Å": "2.43 to 2.85", "mean_bader_charge_e": -0.95, "work_function_eV": 4.51, "largest_move_of_a_slab_atom_Å": 1.42, "the_last_copy_is_bonded": "F to 1 Al and 1 Ti", "the_last_copy's_wavenumbers_cm-1": "173 273 399", "structure_Å": "F 8.20 10.87 1.39; F -0.05 1.99 1.53; F 5.42 1.99 1.51; F 5.42 10.80 1.30; F 2.62 5.37 1.73; F 2.67 10.76 1.31; F 0.08 6.55 1.53; F 8.22 3.19 1.69; F 5.37 6.61 1.51; F 8.15 6.33 1.25; F 7.75 1.19 0.38; F 3.05 7.39 0.38"}}, {"copies": 15, "per_nm²": 10.7, "mean_of_all_copies_eV": {"rev-vdW-DF2": -4.4, "r²SCAN+rVV10": -4.6, "optB88-vdW": -4.5, "RPBE": -4.07}, "in_rev-vdW-DF2": {"copies_by_their_bonds": {"F to 2 Al": 12, "F to 1 Al and 1 Ti": 3}, "bonds_to_the_slab_Å": {"F–Al": "1.77 to 1.96", "F–Ti": "2.07 to 2.08"}, "to_the_nearest_other_copy_Å": "2.44 to 2.77", "mean_bader_charge_e": -0.94, "work_function_eV": 4.51, "largest_move_of_a_slab_atom_Å": 1.56, "the_last_copy_is_bonded": "F to 2 Al", "the_last_copy's_wavenumbers_cm-1": "221 318 364", "structure_Å": "F 2.74 2.22 1.21; F 5.49 2.15 1.57; F 2.63 5.35 1.70; F 8.14 10.75 1.61; F 5.35 6.71 1.50; F 5.55 9.78 1.67; F 2.77 10.69 1.44; F 7.69 -0.99 0.52; F 0.06 6.52 1.57; F 8.58 1.29 0.34; F 0.01 10.72 1.26; F 8.16 6.16 1.32; F 3.00 7.37 0.38; F -0.02 2.00 1.52; F 8.06 3.27 1.71"}}, {"copies": 18, "per_nm²": 12.9, "mean_of_all_copies_eV": {"rev-vdW-DF2": -4.45, "r²SCAN+rVV10": -4.67, "optB88-vdW": -4.55, "RPBE": -4.1}, "in_rev-vdW-DF2": {"copies_by_their_bonds": {"F to 2 Al": 15, "F to 1 Al and 1 Ti": 3}, "bonds_to_the_slab_Å": {"F–Al": "1.78 to 1.95", "F–Ti": "2.02 to 2.12"}, "to_the_nearest_other_copy_Å": "2.52 to 2.77", "mean_bader_charge_e": -0.93, "work_function_eV": 4.74, "largest_move_of_a_slab_atom_Å": 1.43, "the_last_copy_is_bonded": "F to 2 Al", "the_last_copy's_wavenumbers_cm-1": "193 328 418", "structure_Å": "F 0.11 6.70 1.49; F 0.06 1.89 1.58; F 8.14 6.43 1.08; F 8.15 2.25 1.24; F -1.15 8.51 -0.02; F 2.71 2.49 1.36; F 2.72 6.25 1.58; F 5.40 6.73 1.52; F 5.36 1.97 1.56; F 7.38 9.34 0.52; F 8.25 11.50 1.54; F 4.03 13.02 -0.02; F 0.01 10.69 1.52; F 4.00 8.81 2.03; F 5.41 10.91 1.22; F 2.64 11.14 1.46; F 9.58 4.35 1.98; F 6.69 4.41 1.93"}}, {"copies": 21, "per_nm²": 15.0, "mean_of_all_copies_eV": {"rev-vdW-DF2": -4.43, "r²SCAN+rVV10": -4.67, "optB88-vdW": -4.54, "RPBE": -4.06}, "in_rev-vdW-DF2": {"copies_by_their_bonds": {"F to 2 Al": 16, "F to 1 Al and 1 Ti": 4, "F to 2 Al and 1 Ti": 1}, "bonds_to_the_slab_Å": {"F–Al": "1.78 to 1.96", "F–Ti": "2.04 to 2.19"}, "to_the_nearest_other_copy_Å": "2.26 to 2.64", "mean_bader_charge_e": -0.92, "work_function_eV": 4.84, "largest_move_of_a_slab_atom_Å": 1.28, "the_last_copy_is_bonded": "F to 2 Al", "the_last_copy's_wavenumbers_cm-1": "179 298 446", "structure_Å": "F 3.74 8.57 2.09; F 5.30 10.51 1.37; F 6.61 0.10 -0.02; F 6.36 12.52 0.47; F 5.23 1.94 1.52; F 1.60 0.08 2.08; F 7.98 2.20 1.30; F 2.60 6.13 1.54; F 0.02 6.68 1.52; F 5.34 6.67 1.54; F 2.70 2.46 1.59; F -1.24 8.55 -0.01; F 7.08 8.96 0.45; F 8.22 10.99 1.32; F 6.59 4.35 1.96; F 10.50 1.57 1.61; F 0.61 3.19 0.35; F 8.07 6.36 1.15; F 9.61 4.23 1.87; F 0.07 10.51 1.51; F 2.61 11.09 1.52"}}, {"copies": 24, "per_nm²": 17.1, "mean_of_all_copies_eV": {"rev-vdW-DF2": -4.39, "r²SCAN+rVV10": -4.63, "optB88-vdW": -4.5, "RPBE": -4.0}, "in_rev-vdW-DF2": {"copies_by_their_bonds": {"F to 2 Al": 17, "F to 1 Al and 1 Ti": 5, "F to 2 Al and 1 Ti": 2}, "bonds_to_the_slab_Å": {"F–Al": "1.78 to 1.97", "F–Ti": "2.08 to 2.30"}, "to_the_nearest_other_copy_Å": "2.28 to 2.73", "mean_bader_charge_e": -0.91, "work_function_eV": 4.8, "largest_move_of_a_slab_atom_Å": 1.4, "the_last_copy_is_bonded": "F to 2 Al", "the_last_copy's_wavenumbers_cm-1": "211 335 462", "structure_Å": "F 2.48 2.02 1.88; F 1.44 12.84 2.05; F 0.66 2.97 0.33; F -1.17 8.69 -0.01; F 5.99 12.34 0.63; F 5.61 10.05 1.48; F 2.04 9.70 0.40; F 5.17 2.20 1.48; F 9.81 3.99 1.98; F 3.24 11.26 1.55; F 7.96 2.25 1.32; F 7.19 7.69 0.34; F 3.92 4.18 -0.03; F 6.56 0.50 -0.07; F 0.10 6.67 1.64; F 2.58 6.00 1.51; F 3.65 8.47 2.04; F 5.25 6.51 1.46; F 8.33 6.08 1.68; F 6.50 4.40 1.78; F -1.52 12.63 1.96; F -0.50 1.43 1.60; F 0.09 10.59 1.71; F 8.13 10.54 1.12"}}, {"copies": 26, "per_nm²": 18.6, "mean_of_all_copies_eV": {"rev-vdW-DF2": -4.39, "r²SCAN+rVV10": -4.62, "optB88-vdW": -4.5, "RPBE": -3.99}, "in_rev-vdW-DF2": {"copies_by_their_bonds": {"F to 2 Al": 17, "F to 2 Al and 1 Ti": 5, "F to 1 Al and 1 Ti": 4}, "bonds_to_the_slab_Å": {"F–Al": "1.75 to 2.21", "F–Ti": "2.11 to 2.36"}, "to_the_nearest_other_copy_Å": "2.26 to 2.69", "copies_under_a_slab_atom": 7, "mean_bader_charge_e": -0.92, "work_function_eV": 4.45, "largest_move_of_a_slab_atom_Å": 1.58, "the_last_copy_is_bonded": "F to 2 Al", "the_last_copy's_wavenumbers_cm-1": "206 364 454", "structure_Å": "F 5.45 4.33 2.27; F 2.72 2.36 1.39; F 7.60 1.41 0.17; F 7.85 2.94 1.99; F 0.98 12.96 1.66; F 3.12 5.81 1.97; F 1.24 0.54 0.01; F 9.25 3.54 0.07; F 5.64 6.81 1.47; F 3.03 11.22 1.72; F 8.32 6.30 1.53; F -0.45 11.24 0.22; F 9.08 0.45 2.05; F 10.61 5.77 0.21; F -0.12 2.25 1.64; F 2.23 7.31 0.27; F 1.57 9.68 0.39; F 5.70 10.77 1.81; F 0.18 10.65 2.35; F 0.33 7.05 1.99; F 4.22 9.25 0.23; F -1.57 8.78 2.12; F -2.49 11.65 2.15; F 8.07 10.17 0.36; F 1.08 4.40 1.96; F 5.41 1.85 1.57"}}], "denser_layers": "With 27 copies PET-MAD's relaxations left no such layer: one of the slab's atoms left its site (32 starts). DFT didn't try that count. So the last row is where the search ended, and a real layer may saturate before or after it.", "whether_the_methods_agree_on_further_copies": {"margin_eV": 0.05, "on_each_member's_sign": {"agree": 3, "disagree": 0}, "on_each_pair's_order": {"agree": 2, "disagree": 0, "too_close_to_tell": 1}}, "doubts": ["Some of these results are doubtful; see the notes after them."], "notes_on_the_results": {"doubts": ["With 9, 12, 15, 18, 21, 24, 26 in the cell, atoms of the slab move by up to 1.6 Å, which the listed structures don't show. So those energies include a lifting of atoms or a rebuilding of the face, which wasn't searched for itself. They can lie several eV a cell above the lowest, so no further copy's energy is listed between such a row and the next."]}, "run_times": ["a search for a fragment's layers with the learned potential PET-MAD (114 atoms): 4,804 s on 16 vCPUs (AMD EPYC).", "anneals by molecular dynamics, and relaxations with a learned potential, and not DFT, 10 runs (85 to 110 atoms): 92 to 137 s each on one shared H100.", "relaxations with a learned potential, and not DFT, 10 runs (85 to 110 atoms): 1 to 3 s each on one shared H100.", "rev-vdW-DF2 relaxation of a slab in our DFT code, 40 runs (84 to 110 atoms): 22 to 162 s each on 16 vCPUs (AMD EPYC).", "rev-vdW-DF2 single point on a slab in our DFT code, with a search for lower electronic states, 12 runs (84 to 110 atoms): 23 to 381 s each on 16 vCPUs (AMD EPYC).", "r²SCAN+rVV10 single point on a slab in our DFT code, with a search for lower electronic states, 11 runs (84 to 110 atoms): 110 to 210 s each on 16 vCPUs (AMD EPYC).", "optB88-vdW single point on a slab in our DFT code, with a search for lower electronic states, 11 runs (84 to 110 atoms): 37 to 62 s each on 16 vCPUs (AMD EPYC).", "RPBE single point on a slab in our DFT code, with a search for lower electronic states, 11 runs (84 to 110 atoms): 31 to 94 s each on 16 vCPUs (AMD EPYC, Intel Xeon).", "rev-vdW-DF2 force constants of an adsorbate by finite differences in our DFT code, 10 runs (85 to 110 atoms): 74 to 118 s each on 16 vCPUs (AMD EPYC)."]}